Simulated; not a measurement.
{"series": "Mo on Ga in β-Ga₂O₃", "what_changes": "the dopant's concentration, and with it the shape of its ordered array", "about": "These values are gathered from the members' own records, and the series may have further members that aren't given here. A pair of members is compared in the methods that have both. The methods disagree on it if two put it in opposite orders, each by more than any stated margin, and it's otherwise too close to tell if one is within that margin. Signs are counted likewise. A percentage is null where the mean size is within the margin. Agreement between methods doesn't show that they're right.", "quantities": [{"quantity": "free electrons for each dopant, with holes negative", "methods_and_checks": ["Plane-wave PAW calculations in VASP 6.6.1 (our patched build) of ordered supercells with the undoped lattice, on r²SCAN's structures (with rVV10 in a layered host), with no spin–orbit coupling. Our own script unfolds their bands onto the host's."], "members": [{"member": "1.67% of the Ga sites (6.3×10²⁰ cm⁻³)", "note": "It takes the site Ga 4i, beside 6 O. In r²SCAN, TASK and LAK it has a moment. In r²SCAN, TASK and LAK other states lie between the host's edges, so the cell's own gap is narrower.", "r²SCAN": 0.0, "TASK": 0.0, "LAK": 0.0}, {"member": "2.5% of the Ga sites (9.5×10²⁰ cm⁻³)", "note": "It takes the site Ga 4i, beside 6 O. In r²SCAN, TASK and LAK it has a moment. In r²SCAN, TASK and LAK other states lie between the host's edges, so the cell's own gap is narrower.", "r²SCAN": 0.0, "TASK": 0.0, "LAK": 0.0}, {"member": "4.17% of the Ga sites (1.6×10²¹ cm⁻³)", "note": "It takes the site Ga 4i, beside 6 O. In HSE06, r²SCAN, TASK and LAK it has a moment. In HSE06, r²SCAN, TASK and LAK other states lie between the host's edges, so the cell's own gap is narrower.", "HSE06": 0.0, "r²SCAN": 0.0, "TASK": 0.0, "LAK": 0.0}, {"member": "8.33% of the Ga sites (3.2×10²¹ cm⁻³)", "note": "It takes the site Ga 4i, beside 6 O. In HSE06, r²SCAN, TASK and LAK it has a moment. In HSE06, r²SCAN, TASK and LAK other states lie between the host's edges, so the cell's own gap is narrower.", "HSE06": 0.0, "r²SCAN": 0.0, "TASK": 0.0, "LAK": 0.0}], "agreement": {"margin": 0.15, "all methods": {"on_each_member's_sign": {"agree": 0, "disagree": 0, "too_close_to_tell": 4}, "on_each_pair's_order": {"agree": 0, "disagree": 0, "too_close_to_tell": 6}}, "TASK against r²SCAN": {"on_each_member's_sign": {"agree": 0, "disagree": 0, "too_close_to_tell": 4}, "on_each_pair's_order": {"agree": 0, "disagree": 0, "too_close_to_tell": 6}, "mean_difference": 0.0, "mean_absolute_difference_as_percent_of_the_mean_size": null, "mean_absolute_difference_in_changes_between_members_as_percent_of_their_mean_size": null}, "LAK against r²SCAN": {"on_each_member's_sign": {"agree": 0, "disagree": 0, "too_close_to_tell": 4}, "on_each_pair's_order": {"agree": 0, "disagree": 0, "too_close_to_tell": 6}, "mean_difference": 0.0, "mean_absolute_difference_as_percent_of_the_mean_size": null, "mean_absolute_difference_in_changes_between_members_as_percent_of_their_mean_size": null}, "HSE06 against r²SCAN": {"on_each_member's_sign": {"agree": 0, "disagree": 0, "too_close_to_tell": 2}, "on_each_pair's_order": {"agree": 0, "disagree": 0, "too_close_to_tell": 1}, "mean_difference": 0.0, "mean_absolute_difference_as_percent_of_the_mean_size": null, "mean_absolute_difference_in_changes_between_members_as_percent_of_their_mean_size": null}}}, {"quantity": "the gap between the cell's own filled and empty bands, at the undoped lattice, in eV", "methods_and_checks": ["Plane-wave PAW calculations in VASP 6.6.1 (our patched build) of ordered supercells with the undoped lattice, on r²SCAN's structures (with rVV10 in a layered host), with no spin–orbit coupling. Our own script unfolds their bands onto the host's. It's over the k-points that were run, and counts the dopant's own bands. It's negative where they overlap, and isn't given where the carriers are clearly free or a band is partly filled. "], "members": [{"member": "1.67% of the Ga sites (6.3×10²⁰ cm⁻³)", "note": "It takes the site Ga 4i, beside 6 O. In r²SCAN, TASK and LAK it has a moment. In r²SCAN, TASK and LAK other states lie between the host's edges, so the cell's own gap is narrower.", "r²SCAN": 0.354, "TASK": 1.264, "LAK": 0.722}, {"member": "2.5% of the Ga sites (9.5×10²⁰ cm⁻³)", "note": "It takes the site Ga 4i, beside 6 O. In r²SCAN, TASK and LAK it has a moment. In r²SCAN, TASK and LAK other states lie between the host's edges, so the cell's own gap is narrower.", "r²SCAN": 0.359, "TASK": 1.266, "LAK": 0.73}, {"member": "4.17% of the Ga sites (1.6×10²¹ cm⁻³)", "note": "It takes the site Ga 4i, beside 6 O. In HSE06, r²SCAN, TASK and LAK it has a moment. In HSE06, r²SCAN, TASK and LAK other states lie between the host's edges, so the cell's own gap is narrower.", "HSE06": 1.544, "r²SCAN": 0.349, "TASK": 1.251, "LAK": 0.722}, {"member": "8.33% of the Ga sites (3.2×10²¹ cm⁻³)", "note": "It takes the site Ga 4i, beside 6 O. In HSE06, r²SCAN, TASK and LAK it has a moment. In HSE06, r²SCAN, TASK and LAK other states lie between the host's edges, so the cell's own gap is narrower.", "HSE06": 1.619, "r²SCAN": 0.432, "TASK": 1.32, "LAK": 0.81}], "agreement": {"margin": 0.01, "all methods": {"on_each_member's_sign": {"agree": 4, "disagree": 0}, "on_each_pair's_order": {"agree": 3, "disagree": 0, "too_close_to_tell": 3}}, "TASK against r²SCAN": {"on_each_member's_sign": {"agree": 4, "disagree": 0}, "on_each_pair's_order": {"agree": 3, "disagree": 0, "too_close_to_tell": 3}, "mean_difference": 0.902, "mean_absolute_difference_as_percent_of_the_mean_size": 241.4, "mean_absolute_difference_in_changes_between_members_as_percent_of_their_mean_size": 28.0}, "LAK against r²SCAN": {"on_each_member's_sign": {"agree": 4, "disagree": 0}, "on_each_pair's_order": {"agree": 3, "disagree": 0, "too_close_to_tell": 3}, "mean_difference": 0.372, "mean_absolute_difference_as_percent_of_the_mean_size": 99.7, "mean_absolute_difference_in_changes_between_members_as_percent_of_their_mean_size": 12.6}, "HSE06 against r²SCAN": {"on_each_member's_sign": {"agree": 2, "disagree": 0}, "on_each_pair's_order": {"agree": 1, "disagree": 0}, "mean_difference": 1.19, "mean_absolute_difference_as_percent_of_the_mean_size": 305.0, "mean_absolute_difference_in_changes_between_members_as_percent_of_their_mean_size": 9.6}}}, {"quantity": "the change in the gap between the host's band edges, at the undoped lattice, in eV", "methods_and_checks": ["Plane-wave PAW calculations in VASP 6.6.1 (our patched build) of ordered supercells with the undoped lattice, on r²SCAN's structures (with rVV10 in a layered host), with no spin–orbit coupling. Our own script unfolds their bands onto the host's. None of these functionals has the carriers' dynamical screening, which narrows a real doped crystal's gap, and only the hybrid has part of their exchange. The gap's narrowing by carriers missed our check: for Si in β-Ga₂O₃ and Zn in GaAs, HSE06 gave only about 12% of that inferred from measurements, and the meta-GGAs about 5%. For 11 isovalent dopants in tetrahedral hosts and In₂O₃, HSE06's change of gap, with the lattice free, always had the measured sign, and a median error of 0.02 eV, or 18% (15 to 34% in the meta-GGAs). It missed our check on the differences between one host's dopants. The array's shape matters. For 147 dopants in two shapes of cell, scaled to one concentration, r²SCAN's change of gap differed by a median of 0.012 eV (28% of it), and for one in ten by over 0.04 eV, or more than its own size. The edges are the host's own, at a point 0.70 Å⁻¹ from Γ and at Γ, and each is the mean of any states that the dopant splits, at one k-point of the cell. Its own states, a split-off one or another valley may lie further into the gap."], "members": [{"member": "1.67% of the Ga sites (6.3×10²⁰ cm⁻³)", "note": "It takes the site Ga 4i, beside 6 O. In r²SCAN, TASK and LAK it has a moment. In r²SCAN, TASK and LAK other states lie between the host's edges, so the cell's own gap is narrower.", "r²SCAN": 0.068, "TASK": 0.063, "LAK": 0.067}, {"member": "2.5% of the Ga sites (9.5×10²⁰ cm⁻³)", "note": "It takes the site Ga 4i, beside 6 O. In r²SCAN, TASK and LAK it has a moment. In r²SCAN, TASK and LAK other states lie between the host's edges, so the cell's own gap is narrower.", "r²SCAN": 0.101, "TASK": 0.097, "LAK": 0.101}, {"member": "4.17% of the Ga sites (1.6×10²¹ cm⁻³)", "note": "It takes the site Ga 4i, beside 6 O. In HSE06, r²SCAN, TASK and LAK it has a moment. In HSE06, r²SCAN, TASK and LAK other states lie between the host's edges, so the cell's own gap is narrower.", "HSE06": 0.16, "r²SCAN": 0.163, "TASK": 0.159, "LAK": 0.164}, {"member": "8.33% of the Ga sites (3.2×10²¹ cm⁻³)", "note": "It takes the site Ga 4i, beside 6 O. In HSE06, r²SCAN, TASK and LAK it has a moment. In HSE06, r²SCAN, TASK and LAK other states lie between the host's edges, so the cell's own gap is narrower.", "HSE06": 0.319, "r²SCAN": 0.325, "TASK": 0.315, "LAK": 0.326}], "agreement": {"margin": 0.01, "all methods": {"on_each_member's_sign": {"agree": 4, "disagree": 0}, "on_each_pair's_order": {"agree": 6, "disagree": 0}}, "TASK against r²SCAN": {"on_each_member's_sign": {"agree": 4, "disagree": 0}, "on_each_pair's_order": {"agree": 6, "disagree": 0}, "mean_difference": -0.00575, "mean_absolute_difference_as_percent_of_the_mean_size": 3.5, "mean_absolute_difference_in_changes_between_members_as_percent_of_their_mean_size": 2.3}, "LAK against r²SCAN": {"on_each_member's_sign": {"agree": 4, "disagree": 0}, "on_each_pair's_order": {"agree": 6, "disagree": 0}, "mean_difference": 0.00025, "mean_absolute_difference_as_percent_of_the_mean_size": 0.5, "mean_absolute_difference_in_changes_between_members_as_percent_of_their_mean_size": 0.8}, "HSE06 against r²SCAN": {"on_each_member's_sign": {"agree": 2, "disagree": 0}, "on_each_pair's_order": {"agree": 1, "disagree": 0}, "mean_difference": -0.0045, "mean_absolute_difference_as_percent_of_the_mean_size": 1.8, "mean_absolute_difference_in_changes_between_members_as_percent_of_their_mean_size": 1.9}}}, {"quantity": "the change in the gap once the lattice is free, in eV", "methods_and_checks": ["Plane-wave PAW calculations in VASP 6.6.1 (our patched build) of ordered supercells with the undoped lattice, on r²SCAN's structures (with rVV10 in a layered host), with no spin–orbit coupling. Our own script unfolds their bands onto the host's. None of these functionals has the carriers' dynamical screening, which narrows a real doped crystal's gap, and only the hybrid has part of their exchange. The gap's narrowing by carriers missed our check: for Si in β-Ga₂O₃ and Zn in GaAs, HSE06 gave only about 12% of that inferred from measurements, and the meta-GGAs about 5%. For 11 isovalent dopants in tetrahedral hosts and In₂O₃, HSE06's change of gap, with the lattice free, always had the measured sign, and a median error of 0.02 eV, or 18% (15 to 34% in the meta-GGAs). It missed our check on the differences between one host's dopants. The array's shape matters. For 147 dopants in two shapes of cell, scaled to one concentration, r²SCAN's change of gap differed by a median of 0.012 eV (28% of it), and for one in ten by over 0.04 eV, or more than its own size. The edges are the host's own, at a point 0.70 Å⁻¹ from Γ and at Γ, and each is the mean of any states that the dopant splits, at one k-point of the cell. Its own states, a split-off one or another valley may lie further into the gap. To that is added the undoped host's change of gap, in r²SCAN, under the strain that would free the doped cell."], "members": [{"member": "1.67% of the Ga sites (6.3×10²⁰ cm⁻³)", "note": "It takes the site Ga 4i, beside 6 O. In r²SCAN, TASK and LAK it has a moment. In r²SCAN, TASK and LAK other states lie between the host's edges, so the cell's own gap is narrower.", "r²SCAN": 0.033, "TASK": 0.028, "LAK": 0.032}, {"member": "2.5% of the Ga sites (9.5×10²⁰ cm⁻³)", "note": "It takes the site Ga 4i, beside 6 O. In r²SCAN, TASK and LAK it has a moment. In r²SCAN, TASK and LAK other states lie between the host's edges, so the cell's own gap is narrower.", "r²SCAN": 0.049, "TASK": 0.044, "LAK": 0.048}, {"member": "4.17% of the Ga sites (1.6×10²¹ cm⁻³)", "note": "It takes the site Ga 4i, beside 6 O. In HSE06, r²SCAN, TASK and LAK it has a moment. In HSE06, r²SCAN, TASK and LAK other states lie between the host's edges, so the cell's own gap is narrower.", "HSE06": 0.071, "r²SCAN": 0.074, "TASK": 0.071, "LAK": 0.075}, {"member": "8.33% of the Ga sites (3.2×10²¹ cm⁻³)", "note": "It takes the site Ga 4i, beside 6 O. In HSE06, r²SCAN, TASK and LAK it has a moment. In HSE06, r²SCAN, TASK and LAK other states lie between the host's edges, so the cell's own gap is narrower.", "HSE06": 0.141, "r²SCAN": 0.148, "TASK": 0.138, "LAK": 0.148}], "agreement": {"margin": 0.01, "all methods": {"on_each_member's_sign": {"agree": 4, "disagree": 0}, "on_each_pair's_order": {"agree": 6, "disagree": 0}}, "TASK against r²SCAN": {"on_each_member's_sign": {"agree": 4, "disagree": 0}, "on_each_pair's_order": {"agree": 6, "disagree": 0}, "mean_difference": -0.00575, "mean_absolute_difference_as_percent_of_the_mean_size": 7.6, "mean_absolute_difference_in_changes_between_members_as_percent_of_their_mean_size": 5.7}, "LAK against r²SCAN": {"on_each_member's_sign": {"agree": 4, "disagree": 0}, "on_each_pair's_order": {"agree": 6, "disagree": 0}, "mean_difference": -0.00025, "mean_absolute_difference_as_percent_of_the_mean_size": 1.0, "mean_absolute_difference_in_changes_between_members_as_percent_of_their_mean_size": 1.9}, "HSE06 against r²SCAN": {"on_each_member's_sign": {"agree": 2, "disagree": 0}, "on_each_pair's_order": {"agree": 1, "disagree": 0}, "mean_difference": -0.005, "mean_absolute_difference_as_percent_of_the_mean_size": 4.5, "mean_absolute_difference_in_changes_between_members_as_percent_of_their_mean_size": 5.4}}}, {"quantity": "the lattice's mean linear strain over the dopants' density, in Å³", "methods_and_checks": ["r²SCAN in VASP 6.6.1 (our patched build): the stress of an ordered supercell, relaxed at the undoped lattice, over the host's stiffness. Against measured lattices, for 17 dopants in Si, Ge, diamond, GaAs, GaSb and two oxides, the median error in the strain over the dopants' density was 0.25 Å³, or 9%, with every sign right, which passed our check. In those oxides, Nb's in SrTiO₃ was 1% too large, and Sn's in In₂O₃ 37% too small. It has no layered host."], "members": [{"member": "1.67% of the Ga sites (6.3×10²⁰ cm⁻³)", "note": "It takes the site Ga 4i, beside 6 O. In r²SCAN, TASK and LAK it has a moment. In r²SCAN, TASK and LAK other states lie between the host's edges, so the cell's own gap is narrower.", "r²SCAN": 2.39}, {"member": "2.5% of the Ga sites (9.5×10²⁰ cm⁻³)", "note": "It takes the site Ga 4i, beside 6 O. In r²SCAN, TASK and LAK it has a moment. In r²SCAN, TASK and LAK other states lie between the host's edges, so the cell's own gap is narrower.", "r²SCAN": 2.39}, {"member": "4.17% of the Ga sites (1.6×10²¹ cm⁻³)", "note": "It takes the site Ga 4i, beside 6 O. In HSE06, r²SCAN, TASK and LAK it has a moment. In HSE06, r²SCAN, TASK and LAK other states lie between the host's edges, so the cell's own gap is narrower.", "r²SCAN": 2.41}, {"member": "8.33% of the Ga sites (3.2×10²¹ cm⁻³)", "note": "It takes the site Ga 4i, beside 6 O. In HSE06, r²SCAN, TASK and LAK it has a moment. In HSE06, r²SCAN, TASK and LAK other states lie between the host's edges, so the cell's own gap is narrower.", "r²SCAN": 2.41}]}]}